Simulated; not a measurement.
{"film": "amorphous In–Ga–Zn oxide (In:Ga:Zn = 1:4:1)", "defect": "one H in an oxygen vacancy", "method": "Plane-wave PAW DFT in VASP 6.6.1, with the potentials In_d, Ga_d_GW, Zn, O and H, at 450 eV, in a periodic amorphous cell of about 72 metal atoms, made self-consistent at the one k-point (¼, ¼, ¼). Each run begins with a rough one in PBEsol, which in a charged cell gives a BRMIX warning, as it starts from neutral atoms. Every run is a single point at a structure that r²SCAN relaxed in our DFT code, in a cell that a learned potential had quenched. A defect's structure is a minimum from a search about one site. It needn't be the lowest there, nor its charge the stable one. The cell has one defect for about 100 O, and a uniform background cancels any charge. Its O are matched to the perfect film's by the least movement, which also names any vacant site, and a distance from the defect is from the nearest of that site and its H. r²SCAN and LAK are meta-GGAs, and HSE06 is a screened hybrid. A hyperfine coupling, as ESR or ENDOR sees it, is between the cell's one unpaired electron and a nucleus, with the atoms at rest, scalar relativity and no spin–orbit coupling. It has an isotropic (Fermi contact) part and a dipolar one, and its principal values include both. The core's polarisation is included for O, and left out for the metals. The nuclear g-factors are 5.586 for ¹H, −0.758 for ¹⁷O, 1.231 for ¹¹⁵In, 1.344 for ⁶⁹Ga and 0.350 for ⁶⁷Zn, from PySCF's table. An atom's spin is that within its own sphere, so the atoms' spins add up to less than one, and H's small sphere holds only about 37% of a neutral H atom's. The spread is the share of the atoms over which the spin lies, by the participation ratio of their spins' sizes. The pattern's standard deviation is that in field of all the ESR lines together, resolved splittings included, from the couplings of all the cell's In, Ga and H, taken as those isotopes, over all directions, at a g of 2 and in a much greater field. It isn't one line's width, and where one nucleus gives most of it, ESR may see separate lines. In, Ga and Zn count as bonded to O within 2.65, 2.35 and 2.5 Å, and to H within 2.45, 2.2 and 2.25, and H to O within 1.3.", "film's_making": "The film is modelled by 8 cubic, periodic and stoichiometric cells of 174 atoms, with no surface and no hydrogen of their own. A learned potential cooled each from a melt, at 10 K/ps from 1,900 to 700 K, at no pressure. r²SCAN relaxed the cells to zero pressure, though a cube keeps a shear stress of about 1 GPa, and aged them: it put a vacancy (neutral, and +2) or a proton at each O, or a hydride beside each metal atom, relaxed, undid that and relaxed again, and kept any form that was over 0.04 eV lower with no O–O or metal–metal bond. A wider search can still find lower ones. A sputtered or ALD film isn't made so, and its structure may differ.", "known_errors": "Such a form is almost never the stable one, and many sites have none. Of about 2,100, 99% lay over the mean of the two neighbouring charges in HSE06, and a neutral H atom by 1.7 to 3.2 eV. In eight small radicals in r²SCAN, each element's largest principal values were on average within 3% of those of PySCF with all electrons. In another, whose spin lies in a p orbital of O, r²SCAN's isotropic part there was 50% too large, and HSE06's 4%. At a Zn with spin in its d shell, the core's term that is left out can exceed the isotropic coupling. In six defects' cells in r²SCAN, four k-points moved the largest isotropic coupling by at most 3%, though in three the gap closed, so a larger cell, which wasn't tried, might not hold the electron so. LAK's and HSE06's values are at r²SCAN's structure, and would differ at their own. No second code has repeated a film.", "lab_check": "Against the largest principal values at ten nuclei, of interstitial Zn in ZnSe, H in CaF₂, muonium in MgO and the radicals ZnH, GaO and InO, HSE06's median miss was 5%, with eight within 30%, which passes our bars of 15% and three quarters. r²SCAN's was 5%, and LAK's 6%. But the only Ga and In among them, in GaO and InO, were 46 and 68% too small in HSE06, 30 and 44% in r²SCAN, and 10 and 12% in LAK. We found no measured coupling of a vacancy, or in a film.", "series": "Hyperfine couplings: single H atoms in oxygen vacancies in amorphous In–Ga–Zn oxide (In:Ga:Zn = 1:4:1)", "cell": {"name": "cell 5, site 136", "atoms_with_no_defect": "In12 Ga48 Zn12 O102", "side_Å": 12.86, "film's_density_g/cm³": 5.53}, "charge": "0", "hydrogen_is": "H on metal", "metals_about_the_vacant_site_in_the_perfect_film": "InGa2", "atoms_within_4_Å_of_the_defect_or_described_below,_by_their_numbers_in_this_cell,_xyz_in_Å": "the vacant site: -0.09 -0.36 -0.07; H 173: 0.00 0.00 0.00; Ga 41: -0.19 0.79 -1.38; In 11: -0.86 0.48 1.81; O 106: 1.16 0.34 2.37; O 101: -2.57 0.52 0.58; O 80: 0.77 -2.29 1.60; O 105: -1.77 0.02 -2.16; O 111: 1.11 0.32 -2.56; Ga 27: 1.97 -2.33 0.09; O 123: -0.13 2.67 -1.11; O 152: 1.48 -2.52 -1.60; O 136: 2.46 1.89 -0.05; O 93: -0.27 2.56 1.76; Ga 28: -3.20 -0.32 -0.95; O 112: -1.30 -3.38 -0.83; Ga 14: 1.72 -1.34 2.90; O 147: 3.53 -0.99 -0.39; O 135: -1.15 -0.73 3.50; Ga 42: -0.65 -3.46 2.13; In 1: 2.46 1.95 2.23; Zn 66: 2.22 -1.36 -3.08; Ga 54: 3.91 0.77 -0.09; Ga 57: -0.12 3.97 0.46; Zn 68: 4.55 -2.54 1.66", "about_this_form": ["In r²SCAN this form's highest filled level lies over the conduction edge or within 0.3 eV of it, so in a larger cell the band may take its electrons."], "electrons": "one more than O²⁻, OH⁻, H⁻ and H₂ need", "spin's_spread": {"r²SCAN": 0.033, "LAK": 0.032, "HSE06": 0.028}, "atom_with_the_most_spin_in_its_sphere": {"r²SCAN": "Ga 27", "LAK": "Ga 27", "HSE06": "Ga 27"}, "nuclei,_which_are_any_H_and_the_atoms_with_the_most_spin_or_contact_density": [{"nucleus": "¹H of atom 173", "neighbours_(and_how_many_O_each_metal_has)": "Ga at 1.60 Å (3 O), In at 2.06 Å (5 O); nearest O at 2.66 and 2.69 Å", "spin_in_s,_p_and_d": {"r²SCAN": "0.001 0.000 0.000", "LAK": "0.001 0.000 0.000", "HSE06": "0.001 0.000 0.000"}, "isotropic_coupling_MHz": {"r²SCAN": 4.8, "LAK": 4.2, "HSE06": 3.3}, "principal_values_MHz": {"r²SCAN": [3.7, 4.0, 6.7], "LAK": [3.1, 3.4, 6.1], "HSE06": [2.1, 2.4, 5.3]}}, {"nucleus": "⁶⁹Ga of atom 27", "neighbours": "O at 1.78, 1.93 and 2.11 Å; nearest metal Ga at 2.99 Å", "from_the_defect_Å": 2.85, "in_the_perfect_film": "O at 1.78, 1.84, 1.91 and 1.93 Å; nearest metal Ga at 3.15 Å", "moved_from_there_Å": 1.59, "spin_in_s,_p_and_d": {"r²SCAN": "0.155 0.081 0.011", "LAK": "0.163 0.080 0.009", "HSE06": "0.169 0.083 0.015"}, "isotropic_coupling_MHz": {"r²SCAN": 3105, "LAK": 3311, "HSE06": 3366}, "principal_values_MHz": {"r²SCAN": [3052, 3056, 3208], "LAK": [3252, 3257, 3425], "HSE06": [3310, 3313, 3476]}}, {"nucleus": "¹⁷O of atom 80", "neighbours_(and_how_many_O_each_metal_has)": "Ga at 1.87 Å (4 O), Ga at 1.92 Å (4 O), Ga at 1.93 Å (3 O)", "from_the_defect_Å": 2.7, "in_the_perfect_film": "Ga at 1.87 Å (4 O), Ga at 1.91 Å (4 O), Ga at 1.93 Å (4 O)", "moved_from_there_Å": 0.19, "spin_in_s,_p_and_d": {"r²SCAN": "0.016 0.067 0.000", "LAK": "0.016 0.076 0.000", "HSE06": "0.017 0.067 0.000"}, "isotropic_coupling_MHz": {"r²SCAN": -147, "LAK": -149, "HSE06": -157}, "principal_values_MHz": {"r²SCAN": [-133, -134, -174], "LAK": [-134, -135, -176], "HSE06": [-142, -144, -186]}}, {"nucleus": "¹⁷O of atom 152", "neighbours_(and_how_many_O_each_metal_has)": "Ga at 1.78 Å (3 O), Zn at 1.94 Å (5 O), Zn at 2.03 Å (5 O)", "from_the_defect_Å": 3.08, "in_the_perfect_film": "Ga at 1.78 Å (4 O), Zn at 1.91 Å (5 O), Zn at 2.02 Å (5 O)", "moved_from_there_Å": 0.26, "spin_in_s,_p_and_d": {"r²SCAN": "0.005 0.080 0.000", "LAK": "0.005 0.084 0.000", "HSE06": "0.005 0.080 0.000"}, "isotropic_coupling_MHz": {"r²SCAN": -42.1, "LAK": -44.7, "HSE06": -42.7}, "principal_values_MHz": {"r²SCAN": [-25.4, -25.6, -75.4], "LAK": [-28.7, -28.9, -76.6], "HSE06": [-25.5, -25.9, -76.8]}}, {"nucleus": "⁶⁷Zn of atom 68", "neighbours": "O at 1.95, 1.97, 2.03 and 2.07 Å; nearest metal Zn at 2.93 Å", "from_the_defect_Å": 5.41, "in_the_perfect_film": "O at 1.89, 1.98, 2.09, 2.22 and 2.22 Å; nearest metal Zn at 2.75 Å", "moved_from_there_Å": 0.29, "spin_in_s,_p_and_d": {"r²SCAN": "0.006 0.005 0.007", "LAK": "0.005 0.005 0.007", "HSE06": "0.007 0.006 0.006"}, "isotropic_coupling_MHz": {"r²SCAN": 28.2, "LAK": 23.4, "HSE06": 29.4}, "principal_values_MHz": {"r²SCAN": [25.7, 27.0, 32.0], "LAK": [20.7, 22.0, 27.5], "HSE06": [26.8, 28.0, 33.4]}}, {"nucleus": "⁶⁹Ga of atom 54", "neighbours": "O at 1.83, 1.83, 1.86 and 1.87 Å; nearest metal In at 2.97 Å", "from_the_defect_Å": 3.98, "in_the_perfect_film": "O at 1.78, 1.84, 1.86 and 1.87 Å; nearest metal In at 2.97 Å", "moved_from_there_Å": 0.08, "spin_in_s,_p_and_d": {"r²SCAN": "0.006 0.004 0.000", "LAK": "0.006 0.004 0.000", "HSE06": "0.006 0.004 0.000"}, "isotropic_coupling_MHz": {"r²SCAN": 127, "LAK": 116, "HSE06": 116}, "principal_values_MHz": {"r²SCAN": [124, 124, 132], "LAK": [113, 113, 122], "HSE06": [113, 113, 122]}}, {"nucleus": "¹¹⁵In of atom 1", "neighbours": "O at 2.07, 2.09, 2.12, 2.27 and 2.28 Å; nearest metal Ga at 2.97 Å", "from_the_defect_Å": 3.85, "in_the_perfect_film": "O at 2.08, 2.08, 2.14, 2.27 and 2.27 Å; nearest metal Ga at 2.97 Å", "moved_from_there_Å": 0.05, "spin_in_s,_p_and_d": {"r²SCAN": "0.004 0.000 0.000", "LAK": "0.003 0.000 0.000", "HSE06": "0.003 0.000 0.000"}, "isotropic_coupling_MHz": {"r²SCAN": 120, "LAK": 89, "HSE06": 75}, "principal_values_MHz": {"r²SCAN": [120, 120, 120], "LAK": [88, 89, 89], "HSE06": [75, 75, 75]}}], "ESR_pattern's_standard_deviation_mT": {"whole": {"r²SCAN": 125.4, "LAK": 133.0, "HSE06": 135.0}, "without_the_nucleus_that_adds_most": {"r²SCAN": 17.9, "LAK": 13.7, "HSE06": 12.0}}, "run_times": ["r²SCAN single point with spin, and hyperfine couplings, in VASP (174 atoms): 2,017 s on 16 vCPUs (Intel Xeon).", "LAK single point with spin, and hyperfine couplings, in VASP (174 atoms): 2,182 s on 16 vCPUs (AMD EPYC).", "HSE06 single point with spin, and hyperfine couplings, in VASP (174 atoms): 4,132 s on 32 vCPUs (Intel Xeon)."]}